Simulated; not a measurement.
{"formula": "La2Au4GaSn3", "space_group": "P-4m2", "property": "Mössbauer parameters", "of": {"nucleus": "197Au"}, "method": {"name": "r²SCAN", "program": "dft", "known_error": "Those of linear gold(I) were 11 to 38% too small, and those of square-planar gold(III) up to 1.9 mm/s off, most of all where the measured one is near zero."}, "notes": ["Spin–orbit coupling is left out, which can move the gradients at and beside Au and Sn. In our tests it moved some heavy elements' by next to nothing, and Bi's in Bi₂Se₃ by over half.", "The line was fitted to shifts from −1.47 to +2.45 mm/s, so one outside that range may be further off."], "caution": "Some of these results are doubtful; see the notes after them.", "values": {"sites": {"Au1": {"isomer_shift_mm_per_s": null, "quadrupole_splitting_mm_per_s": -1.51, "Vzz_1e21_V_per_m2": -14.2, "asymmetry": 0, "Vzz_axis": "along c"}, "Au2": {"isomer_shift_mm_per_s": null, "quadrupole_splitting_mm_per_s": -1.5, "Vzz_1e21_V_per_m2": -14.1, "asymmetry": 0, "Vzz_axis": "along c"}, "Au3": {"isomer_shift_mm_per_s": null, "quadrupole_splitting_mm_per_s": 0.18}}}, "structure": {"cell": {"a": 4.611, "c": 11.057}, "sites": [["La", "2g", 0, 0.5, 0.2472], ["Au", "1a", 0, 0, 0], ["Au", "1b", 0.5, 0.5, 0], ["Au", "2g", 0, 0.5, 0.6254], ["Ga", "1c", 0.5, 0.5, 0.5], ["Sn", "1d", 0, 0, 0.5], ["Sn", "2g", 0, 0.5, 0.8652]], "relaxed_in": "r²SCAN", "starting_structure": "a calculated one from the Alexandria database"}, "ground_state": {"method": "r²SCAN", "program": "dft", "energy_above_hull_meV_per_atom": 10, "magnetic_order": "none"}, "notes_on_the_results": {"notes": ["The parameters are for atoms at rest. Velocities are for the γ ray of 77.3 keV. The splitting has the sign of eQVzz, for the ground level's tabulated quadrupole moment Q of +547 mb (Stone, IAEA, INDC(NDS)-0833, 2021). A site's number counts its element's sites in the structure's order.", "At Au1 the isomer shift comes out as +2.33 mm/s.", "At Au2 the isomer shift comes out as +2.32 mm/s.", "At Au3 the isomer shift comes out as +3.66 mm/s.", "At Au3, a coarser mesh of k-points changes the quadrupole splitting by 0.05 mm/s.", "So its gradient, in 10²¹ V/m², isn't given as a value: Vzz = +1.70 at right angles to c and η = 0.32.", "By Löwdin's projections in the DFT code, Au1's d orbitals hold 9.65 electrons, and dxy + dx²−y² − (dxz + dyz)/2 − dz² is +0.03, with z along the axis of Vzz; Au2's d orbitals hold 9.65 electrons, and dxy + dx²−y² − (dxz + dyz)/2 − dz² is +0.03, with z along the axis of Vzz; Au3's d orbitals hold 9.57 electrons, and dxy + dx²−y² − (dxz + dyz)/2 − dz² is 0.00, with z along the axis of Vzz. These counts move charge from anions to cations, so they compare only between sites with like neighbours, and to about 0.03 electron. A positive imbalance makes Vzz more positive, but uneven p orbitals, which aren't counted, often outweigh it.", "The isomer shift is against a source in Pt, from the density at the nucleus by a straight line that is fitted to the measured shifts of 12 sites. It misses those by nearly a fifth of their range, so the shift isn't given as a value."]}, "run_times": {"this_property": ["r²SCAN single point with electric field gradients (10 atoms, 1,620 k-points): 3.6 min on 4 vCPUs (Intel Xeon).", "r²SCAN single point with electric field gradients on a coarser k-mesh as a check (10 atoms, 784 k-points): 1.9 min on 4 vCPUs (Intel Xeon).", "r²SCAN single point (10 atoms, 384 k-points): 54 s on 4 vCPUs (AMD EPYC).", "Together these used 26 vCPU-minutes."]}}